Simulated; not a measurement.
{"formula": "Ba3Bi4", "space_group": "Cmcm", "property": "plasma frequency and Fermi velocity", "method": {"name": "r²SCAN+rVV10", "program": "The DFT code and BoltzTraP2 26.3.1", "known_error": "In our tests on 28 metals, its plasma frequencies missed the measured ones by 13% in the median and were mostly too high, most of all in the magnets Fe and FeSn, at 1.7 and 2.6 times the measured."}, "notes": ["BoltzTraP2 interpolated the bands from 3470 irreducible k-points. The sums over the Fermi surface are at 300 K, without spin–orbit coupling. The plasma frequency is Drude's, unscreened. All electrons are taken to have one mean free path λ, which isn't calculated. Correlations that make electrons heavier are left out."], "caution": "Some of these results are doubtful; see the notes after them.", "values": {"plasma_frequency_eV": 1.13, "rms_fermi_velocity_1e5_m_per_s": 3.15, "resistivity_times_mean_free_path_1e-16_ohm_m2": 129, "lowest_plasma_frequency_eV": 0.68, "highest_plasma_frequency_eV": 1.33, "resistivity_times_mean_free_path_along_best_axis_1e-16_ohm_m2": 97.7, "resistivity_times_mean_free_path_along_worst_axis_1e-16_ohm_m2": 294}, "structure": {"cell": {"a": 4.95, "b": 12.77, "c": 17.391}, "sites": [["Ba", "4c", 0, 0.049, 0.25], ["Ba", "8f", 0, 0.3241, 0.0965], ["Bi", "4a", 0, 0, 0], ["Bi", "4c", 0, 0.7713, 0.25], ["Bi", "8f", 0, 0.3869, 0.6066]], "relaxed_in": "r²SCAN+rVV10", "starting_structure": "a calculated one from the Alexandria database"}, "ground_state": {"method": "r²SCAN+rVV10", "program": "dft", "energy_above_hull_meV_per_atom": 14, "magnetic_order": "none"}, "notes_on_the_results": {"notes": ["The plasma frequency is 1.33 eV along c, 1.27 along a and 0.68 along b, with a root mean square of 1.13. On their own k-mesh, these sums have 0.19 states per eV and atom at the Fermi level.", "The resistivity times λ is 97.7 × 10⁻¹⁶ Ω m² along c, 103 along a and 294 along b, with a harmonic mean of 129.", "In this method it has few carriers, whose number rests on a slight overlap of the bands, so these figures are only rough.", "The remaining notes are on the crystal's structure and ground state.", "Spin–orbit coupling takes the ground state's density of states at the Fermi level from 0.22 to 0.28 per eV per atom."]}, "run_times": {"this_property": ["r²SCAN+rVV10 single point with band energies, 12 runs (14 atoms, 96 k-points): from 15 s (bands at 40 k-points) to 2.9 min (bands at 1,735 k-points) on 16 vCPUs (AMD EPYC), summing to 14 min.", "BoltzTraP2, band interpolation and Boltzmann transport, 5 runs (14 atoms, 7 bands): from 2 s (40 irreducible k-points) to 10 s (1,288 irreducible k-points) on 4 vCPUs (AMD EPYC), summing to 19 s.", "BoltzTraP2, band interpolation and Boltzmann transport (14 atoms, 7 bands, 3,470 irreducible k-points): 40 s on 32 vCPUs (AMD EPYC).", "Together these used 4.2 vCPU-hours."]}}